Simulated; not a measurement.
{"formula": "Mg2Zn3Ga3", "space_group": "Pmmm", "property": "orbital make-up of the electronic states", "method": {"name": "r²SCAN, with Löwdin's projections of the states", "program": "our DFT code", "known_error": "In our tests on 61 crystals, our DFT code and VASP agreed within 0.05 eV on a centre and 1 point on a share nine times in ten, but another choice of orbitals often changes a share by 10 to 60% of itself, and typically moves a centre by 0.1 eV, or by 0.3 for an early metal's d and 0.7 for a metal's p."}, "notes": ["Our DFT code projects the states on free atoms' orbitals, made orthogonal by Löwdin's method, and our own script averages over energy, so counts and shares are approximate.", "A shell's centre is the mean energy of the middle 80% of its filled states, over all its element's atoms, and its marks are the means around their 10% and 90% points. Its count includes its share of the bonds, so a formally empty shell has one too.", "In our tests against measurement (in arXiv:1505.05245 and arXiv:2007.11150), r²SCAN put the d states of Zn and Cd 1.6 to 3.2 eV too high.", "Energies are from the Fermi level, and states are counted down to −17 eV. A shell may have gaps between its marks, so its centre is a mean and needn't be a level. Weight in a distant band can pull a mark far out, and the centre too.", "Densities of states are of both spins, and are converged to about 5%, except beside narrow peaks and in dips. Those at the Fermi level are averaged over about 0.1 eV, so beside a steep edge they take in its tail.", "The rest of the states lies in shells that aren't named, such as most elements' outer s, or in no orbital, as between the atoms. Most metals' empty p shells aren't projected on, so their neighbours' counts and shares take in part of that weight."], "values": {"filled_shells": {"Zn 3d": {"electrons_per_atom": 10.0, "centre_eV": -7.76, "lower_mark_eV": -8.1, "upper_mark_eV": -7.4}, "Ga 4s": {"electrons_per_atom": 1.5, "centre_eV": -6.19, "lower_mark_eV": -9.7, "upper_mark_eV": -1.6}, "Ga 4p": {"electrons_per_atom": 2.9, "centre_eV": -3.61, "lower_mark_eV": -8.0, "upper_mark_eV": -0.7}}, "states_at_the_fermi_level_per_eV_per_atom": 0.29, "mean_states_per_eV_per_atom_in_ranges_from_the_fermi_level": {"−1.5 to 0 eV": 0.31, "−0.3 to 0 eV": 0.3, "0 to 0.3 eV": 0.29, "0 to 1.5 eV": 0.31}, "shares_at_the_fermi_level_percent": {"Ga 4p": 50, "Ga 4s": 11, "Zn 3d": 1, "the rest": 38}, "states_at_the_fermi_level_per_eV_per_atom_of_its_element": {"Zn 3d": 0.01, "Ga 4s": 0.083, "Ga 4p": 0.38}}, "structure": {"cell": {"a": 4.037, "b": 4.038, "c": 8.135}, "sites": [["Mg", "2q", 0, 0, 0.2479], ["Zn", "1b", 0.5, 0, 0], ["Zn", "1e", 0, 0.5, 0], ["Zn", "1g", 0, 0.5, 0.5], ["Ga", "1d", 0.5, 0, 0.5], ["Ga", "2t", 0.5, 0.5, 0.2394]], "relaxed_in": "r²SCAN", "starting_structure": "a calculated one from the Alexandria database"}, "ground_state": {"method": "r²SCAN", "program": "our DFT code", "energy_above_hull_meV_per_atom": 80, "magnetic_order": "none"}, "notes_on_the_results": {"notes": ["Within 1.5 eV of the Fermi level the density of states, per eV and atom and averaged over about 0.1 eV, is highest (0.35) at the upper end of that range. Within 1.5 eV of the Fermi level it is lowest (0.29) at +1.00 eV."]}, "run_times": {"this_property": ["Our DFT code, r²SCAN single point with density of states (8 atoms, 405 k-points, 2,048-point k-mesh for the density of states): 16 s on 16 vCPUs (AMD EPYC)."]}}